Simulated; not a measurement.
{"formula": "Sr2NdSbO6", "space_group": "P2_1/c", "property": "elastic stiffness", "method": {"name": "r²SCAN, from the stresses under strains of about 1% with the atoms relaxed, at 0 K", "program": "our DFT code", "known_error": "In our tests of r²SCAN on semiconductors and insulators without moments, the bulk modulus was typically 6% from the measured one (167 crystals), and the shear modulus 4%, mostly too high (57)."}, "notes": ["The constants are the independent ones, in Voigt's notation, with x along a and y in the plane of a and b.", "The first three moduli are a polycrystal's, as Hill's means of Reuss's and Voigt's bounds, and they give the sound speeds and the Debye temperature. The hydrostatic bulk modulus is a single crystal's, in the limit of zero pressure. The minimum conductivity is Cahill's estimate of what vibrations alone would carry in the same solid fully disordered, at high temperature, and isn't the crystal's.", "An elastically stable crystal can still have unstable vibrations.", "With 4f held in the core, any softening from those electrons' order or their response to a strain is left out. In our tests on 19 such crystals of trivalent lanthanides, eight of them elements, the bulk modulus was typically 4% from the measured one.", "The values leave out spin–orbit coupling.", "The remaining notes are on the crystal's structure and ground state.", "Nd is calculated as trivalent, with its 4f electrons held in the core, so their moment and levels are left out. Its PAW file is pslibrary's, regenerated with an added f projector that was set by agreement with VASP.", "The gap in r²SCAN is usually too narrow, but the 4f levels that are left out, above all Pr's and Tb's, can really lie inside a wide gap, and make the real one narrower still.", "The ground state's values with spin–orbit coupling are our DFT code's without it, plus the changes that VASP finds in r²SCAN, since our DFT code can't add it with our PAW files that hold 4f electrons in the core."], "caution": "The crystal's structure or ground state is in some doubt; see the notes after the results.", "values": {"bulk_modulus_GPa": 136, "shear_modulus_GPa": 67.2, "young_modulus_GPa": 173, "poisson_ratio": 0.29, "elastically_stable": true, "elastic_constants_GPa": {"C11": 213, "C12": 116, "C13": 80.2, "C22": 224, "C23": 74.8, "C33": 249, "C44": 67.1, "C55": 57.0, "C66": 84.1, "C15": -1.0, "C25": 10.3, "C35": -11.9, "C46": 8.9}, "density_g_per_cm3": 6.03, "hydrostatic_bulk_modulus_GPa": 136, "bulk_modulus_bounds_GPa": [136, 136], "shear_modulus_bounds_GPa": [65.2, 69.3], "universal_anisotropy_index": 0.31, "bulk_over_shear_modulus": 2.03, "young_moduli_along_x_y_z_GPa": [145, 153, 209], "linear_compressibilities_along_x_y_z_per_TPa": [2.47, 2.34, 2.52], "longitudinal_sound_speed_km_per_s": 6.12, "transverse_sound_speed_km_per_s": 3.34, "mean_sound_speed_km_per_s": 3.72, "debye_temperature_K": 452, "minimum_lattice_thermal_conductivity_W_per_m_K": 1.2}, "measured": ["Measured on Sr2NdSbO6 (tetragonal): density 6.13 g/cm³."], "structure": {"cell": {"a": 5.883, "b": 6, "c": 10.21, "beta": 124.8}, "sites": [["Sr", "4e", 0.2612, 0.0418, 0.75], ["Nd", "2a", 0, 0, 0], ["Sb", "2d", 0.5, 0, 0.5], ["O", "4e", 0.1817, 0.0314, 0.2716], ["O", "4e", 0.2735, 0.6894, 0.045], ["O", "4e", 0.3669, 0.2281, 0.0513]], "relaxed_in": "r²SCAN", "starting_structure": "a calculated one from the Open Quantum Materials Database"}, "ground_state": {"method": "r²SCAN", "program": "our DFT code", "energy_above_hull_meV_per_atom": 0, "magnetic_order_without_4f_moments": "none"}, "notes_on_the_results": {"notes": ["The remaining notes are on the crystal's structure and ground state.", "Learned potentials relaxed some other structures of this formula and put them higher, and DFT didn't calculate them, so one may still be lower."]}, "run_times": {"this_property": ["Our DFT code, r²SCAN relaxation in a fixed cell for the elastic constants, 9 runs (20 atoms, 72 k-points): from 15 s (2 steps) to 35 s (5 steps) on 16 vCPUs (AMD EPYC), summing to 3.5 min."]}}